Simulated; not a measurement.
{"formula": "K3CeY2S6", "space_group": "C2/m", "property": "magnetic ordering temperature, exchange couplings and magnons", "method": {"name": "r²SCAN+rVV10 fit to collinear orders' energies, with a classical Monte Carlo", "program": "The DFT code and UppASD 6.0.2", "known_error": "Our tests had too few crystals with such spins to give its error."}, "notes": ["These values belong to the calculated collinear order, which may well not be the real one, and another order would have others.", "The couplings are from the energies of collinear orders, with the relaxed crystal held. 10 runs were made, in cells of up to 24 atoms. The k-meshes have 30 to 32 points.", "The Curie–Weiss temperature is much rougher than an ordering temperature, and can have the wrong sign where couplings compete.", "With the same couplings, quantum spins S would have mean-field and Curie–Weiss temperatures (S + 1)/S times as large as these classical ones.", "The remaining notes are on the crystal's structure and ground state.", "r²SCAN leaves the 4f electron of trivalent Ce at the Fermi level, which can make an insulator a metal. A partly filled 4f shell has several states in r²SCAN, and a calculation can end in one that is up to 0.1 eV per atom above the lowest.", "Beside the open 4f shell of trivalent Ce, Eu or Yb, the gap in r²SCAN+rVV10 usually opens at the 4f levels, and was 4 to 8 times too narrow in our tests on five oxides.", "r²SCAN+rVV10 can choose the wrong magnetic order, or give one to a crystal that really has none."], "caution": "Some of these results are doubtful; see the notes after them.", "structure": {"cell": {"a": 7.086, "b": 12.272, "c": 7.638, "beta": 108.04}, "sites": [["K", "2a", 0, 0, 0], ["K", "4g", 0, 0.3351, 0], ["Ce", "2d", 0, 0.5, 0.5], ["Y", "4h", 0, 0.1669, 0.5], ["S", "4i", 0.2258, 0, 0.706], ["S", "8j", 0.2403, 0.3286, 0.7064]], "relaxed_in": "r²SCAN+rVV10", "starting_structure": "a calculated one from the Alexandria database"}, "values": {"curie_temperature_K": null}, "ground_state": {"method": "r²SCAN+rVV10", "program": "dft", "energy_above_hull_meV_per_atom": 4, "magnetic_order": "ferromagnetic", "kind_of_order_is_decided_in_this_method": false}, "notes_on_the_results": {"notes": ["Those differ slightly, which adds to the error of any difference between the runs, and can by itself fail a check.", "The fit is too poor for any of the figures below to be given as a value. Such a misfit comes from couplings of more than two spins, from orbitals that are filled differently in different orders, or from longer couplings than could be fitted.", "They are fitted to E = −Σ J e·e over pairs of unit vectors, so a positive J favours parallel spins. There are 4 couplings, out to 8.7 Å, which take in those of longer bonds. Of the couplings, 2 are too small to tell from none, and taken as none. The fit misses the energies by 0.08 meV per spin, where those energies span 0.41 meV per spin. The spins are Ce 1.0 μB, by the orders' net moments. Spin–orbit coupling is left out, and the functional describes the f moments of Ce badly, so what follows may be far from the truth.", "The chief couplings in meV, each with the first atom's number of such neighbours: Ce–Ce +0.12 (2 at 7.09 Å), +0.05 (4 at 7.09 Å).", "All of one atom's couplings add up to: Ce +0.43 meV.", "In the model this order is stable against every small turn, so no spiral, canting or other order lies lower.", "In a classical Monte Carlo (UppASD) it orders at 0.76 K, against 1.7 K in mean field. In one direction its order has next to no stiffness, since its layers or chains are hardly coupled or since couplings cancel, and a lone layer or chain of such spins never quite orders. So the Monte Carlo's figure is only an estimate: the temperature at which the order spreads across the finite sample that was simulated, or across one of its layers. Whether and where the real crystal orders would depend on its anisotropy and on quantum fluctuations, which are left out. The Curie–Weiss temperature is +1.7 K for these classical spins.", "Magnons, by UppASD's linear spin-wave theory without anisotropy: their band is 1.4 meV wide, and some spins twist almost freely, at least in one direction, so no stiffness is given for the long waves.", "The remaining notes are on the crystal's structure and ground state.", "The magnetic order is undecided, since the lowest states are too close to rank with confidence. The spins lie 7.1 Å or more apart and hardly couple, so they would be paramagnetic at all but the lowest temperatures."]}, "run_times": {"this_property": ["r²SCAN+rVV10 single point (24 atoms, 30 k-points, spin-polarised): 57 s on 16 vCPUs (Intel Xeon).", "r²SCAN+rVV10 single point, 9 runs (24 atoms, spin-polarised): from 9 s to 43 s (both of those: 32 k-points) on 16 vCPUs, summing to 4.5 min.", "UppASD, classical Heisenberg Monte Carlo temperature scan with the model's ground state and spin waves (1 spin and 3 couplings per cell, supercells of some thousands of spins): 17 s on 16 vCPUs (AMD EPYC).", "Together these used 91 vCPU-minutes."]}}